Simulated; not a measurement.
{"reaction": "SiMe3(tBu) → SiHMe3 + Me2C=CH2", "what": "β-Hydride elimination from tBu in (tert-butyl)trimethylsilane, in the gas", "ligands": {"Me": "methyl", "tBu": "tert-butyl"}, "about": "Each species is calculated as one uncharged molecule in vacuum, in its lowest form found, whatever its form in a real solid, liquid or vapour. Molecules are chosen to fill series, and some have never been made.", "series": ["β-Hydride elimination from tBu in MMe3(tBu), in the gas", "β-Hydride elimination from X in SiMe3X, in the gas", "β-Hydride elimination from tBu in Si(tBu)Z3, in the gas"], "method": {"program": "The DFT code, in Gaussian basis sets, with all electrons and scalar relativity (X2C).", "structures": "Shapes, conformers and spins were searched with the learned potential OrbMol-v2. The lowest few of each spin were then relaxed in PBE0-D3(BJ), which also gave the harmonic vibrations. That used x2c-TZVPPall on C and H, and the energies' basis on other atoms.", "energies": "Single points on those structures, each with a search for lower electronic states, in x2c-TZVPPall (quadruple zeta from K on) with added diffuse functions, and with no counterpoise correction. Open shells are unrestricted, and so is a singlet where that lowers it. Each species has the spin that is lowest in ωB97M-V, which is the main method. ωB97M(2) is a double hybrid.", "CCSD(T)": "On restricted Hartree–Fock orbitals, in x2c-TZVPPall, plus MP2's change on going to x2c-QZVPPall with added diffuse functions. Hf to Hg instead have cc-pwCVTZ-PP and cc-pwCVQZ-PP, with core potentials. The valence is correlated, with any shells just under it, and the rest is frozen. It isn't extrapolated to a complete basis.", "thermal_terms": "An ideal gas at 1 bar, of rigid rotors with PBE0-D3(BJ)'s unscaled harmonic vibrations. The entropy of modes under about 100 cm⁻¹ is damped by Grimme's formula. Only one conformer counts, so entropies and free energies of floppy molecules are rough. All the methods share these terms, and the spin–orbit shift.", "charges_and_bond_orders": "Intrinsic charges and spin populations come from the DFT code's own form of intrinsic atomic orbitals, and bond orders are Wiberg–Mayer indices in similar orbitals.", "spin_orbit_coupling": "Only degenerate radicals' first-order lowering is counted, from their PBE0 orbitals, or for a free atom from the DFT code's built-in PBE atom."}, "check_against_measurements": "This kind of step is unchecked, as the check had no such case. On 16 measured enthalpies of reductive elimination (of H2, CH4, SiH4 or a halogen, mostly from groups 13 and 14), ωB97M-V is off by a mean of 11 kJ/mol (3.7%), and passes the marks that were set beforehand.", "check_of_the_search": "Of 139 random reactions that were searched again, with 2.5 times the effort and other random starts, 0 of 263 species and 2 of 32 saddles came out over 4 kJ/mol lower. The largest fall in a barrier was 41 kJ/mol (13%). The reaction enthalpies moved by a mean of 0.1 kJ/mol (0.04%). That leaves out 1 whose repeat hadn't ended.", "products_less_reactants": {"enthalpy_at_298_K_kJ_per_mol": {"ωB97M-V": 105.6, "PBE0-D3(BJ)": 111.3, "r²SCAN-D4": 101.7, "ωB97M(2)": 105.2, "CCSD(T)": 102.8}, "agreement": "The 5 values agree on its sign. They span 10 kJ/mol, or 9% of ωB97M-V's.", "its_parts_kJ_per_mol": {"ωB97M-V electronic energy": 119.4, "spin–orbit shift": 0.0, "PBE0-D3(BJ) zero-point energy": -14.7, "heating to 298 K": 1.0}, "PBE0-D3(BJ)_entropy_at_298_K_J_per_mol_K": 177, "ωB97M-V_Gibbs_energy_at_1_bar_kJ_per_mol": {"298 K": 53, "500 K": 16, "700 K": -20}, "D3(BJ)_dispersion's_part_of_PBE0's_value_kJ_per_mol": 22.5}, "barrier": {"path": "One step, in the reactant's spin, in which a hydrogen moves from the ligand's β carbon to the centre, through a four-membered ring. No other mechanism was searched, and one may be faster.", "search": "It's the lowest found in 16 tries with the learned potential OrbMol-v2, refined in PBE0-D3(BJ). Only the potential's own saddle, which lies close by, was followed downhill to both sides.", "check_against_measurements": "This reaction counts as unchecked, as the check had too few cases like it. A check on 9 measured activation energies (of β-hydride elimination from alkyls of B, Al and Ga, and of the decay of SiH4, Si2H6 and GeH4) missed its marks, as only 5 gave a saddle in PBE0. With ωB97M-V added for such saddles, 9 of the same cases give one, and ωB97M-V is off by a mean of 10 kJ/mol (6.3%), and most on Si2H6, whose saddle lies under its products. Its changes between like molecules are 83% off, and too few are clear for a verdict.", "from_the_separate_reactants_to_the_saddle_without_tunnelling": {"enthalpy_at_298_K_kJ_per_mol": {"ωB97M-V": 378.3, "PBE0-D3(BJ)": 365.4, "r²SCAN-D4": 356.7, "ωB97M(2)": 384.1, "CCSD(T)": 380.7}, "agreement": "The 5 values agree on its sign. They span 27 kJ/mol, or 7% of ωB97M-V's.", "its_parts_kJ_per_mol": {"ωB97M-V electronic energy": 392.8, "spin–orbit shift": 0.0, "PBE0-D3(BJ) zero-point energy": -14.1, "heating to 298 K": -0.5}, "PBE0-D3(BJ)_entropy_at_298_K_J_per_mol_K": 9, "ωB97M-V_Gibbs_energy_at_1_bar_kJ_per_mol": {"298 K": 376, "500 K": 375, "700 K": 375}, "D3(BJ)_dispersion's_part_of_PBE0's_value_kJ_per_mol": -0.3}, "saddle_in_PBE0-D3(BJ)": {"imaginary_wavenumber_cm⁻¹": 682, "breaking": [{"bond": "C–H", "length_Å": 1.709, "order": 0.2}, {"bond": "Si–C", "length_Å": 2.355, "order": 0.27}], "forming": [{"bond": "Si–H", "length_Å": 1.635, "order": 0.41}], "moving_hydrogen's_intrinsic_charge_e": -0.2, "centre's_intrinsic_charge_e": 1.17, "atoms_Å": "Si 0.000 0.000 0.000; C 1.123 -1.245 -0.871; H 1.967 -1.506 -0.231; H 0.566 -2.167 -1.059; H 1.492 -0.876 -1.831; C 0.589 1.285 1.254; H 1.447 0.906 1.812; H -0.207 1.473 1.980; H 0.846 2.239 0.788; C -0.379 1.168 -1.476; H -0.759 0.671 -2.370; H -1.027 2.012 -1.236; H 0.604 1.583 -1.734; C -1.675 -1.230 1.035; C -2.295 -0.527 0.017; C -3.061 0.727 0.322; C -2.631 -1.211 -1.276; H -1.767 -0.895 2.061; H 0.010 -1.049 1.255; H -1.462 -2.285 0.916; H -4.130 0.500 0.415; H -2.965 1.472 -0.470; H -2.740 1.190 1.256; H -2.507 -0.551 -2.137; H -3.681 -1.529 -1.271; H -2.018 -2.098 -1.445"}}, "rates": {"method": "Transition-state theory for this one path, with no tunnelling or recrossing. It's capped where the step or its reverse would outrun the collisions of hard spheres 5 Å across. It's the forward rate alone, in the high-pressure limit, so a small molecule at a reactor's pressure can be far slower, and a surface far faster. The rates aren't checked against measurements, and an error of 10 kJ/mol changes one 8-fold at 300 °C. The methods share their entropies, whose error can be tenfold too, and isn't in the spread.", "200 °C": {"log10_of_the_rate_per_s": {"ωB97M-V": -28.4, "PBE0-D3(BJ)": -27.0, "r²SCAN-D4": -26.0, "ωB97M(2)": -29.0, "CCSD(T)": -28.7}, "spread_across_methods_in_powers_of_ten": 3.0, "in_ωB97M-V": {"set_by": "the saddle", "ΔH_kJ_per_mol": 378, "log10_of_the_prefactor_of_exp(−ΔH/RT)_per_s": 13.3}}, "300 °C": {"log10_of_the_rate_per_s": {"ωB97M-V": -21.1, "PBE0-D3(BJ)": -19.9, "r²SCAN-D4": -19.1, "ωB97M(2)": -21.6, "CCSD(T)": -21.3}, "spread_across_methods_in_powers_of_ten": 2.5, "in_ωB97M-V": {"set_by": "the saddle", "ΔH_kJ_per_mol": 377, "log10_of_the_prefactor_of_exp(−ΔH/RT)_per_s": 13.3}}, "400 °C": {"log10_of_the_rate_per_s": {"ωB97M-V": -16.0, "PBE0-D3(BJ)": -14.9, "r²SCAN-D4": -14.3, "ωB97M(2)": -16.4, "CCSD(T)": -16.1}, "spread_across_methods_in_powers_of_ten": 2.1, "in_ωB97M-V": {"set_by": "the saddle", "ΔH_kJ_per_mol": 377, "log10_of_the_prefactor_of_exp(−ΔH/RT)_per_s": 13.3}}}, "species": [{"species": "SiMe3(tBu)", "name": "(tert-butyl)trimethylsilane", "formula": "C7H18Si", "spin": "singlet", "starts_relaxed": {"by the learned potential": 24, "by DFT, until clearly higher": 1}, "in_PBE0-D3(BJ)": {"bonds_to_the_centre": [{"ligand": "Me", "count": 3, "distances_Å": {"Si–C": 1.877}, "bond_order": 0.9, "relaxed_force_constant_N_per_m": 280, "ligand's_intrinsic_charge_e": -0.29}, {"ligand": "tBu", "count": 1, "distances_Å": {"Si–C": 1.906}, "bond_order": 0.83, "relaxed_force_constant_N_per_m": 254, "ligand's_intrinsic_charge_e": -0.27}], "angles_degrees": {"C–Si–C": [109, 110]}, "centre's_charge_e": {"intrinsic": 1.15, "Bader": 2.82}, "dipole_moment_D": 0.14, "highest_filled_level_eV": -7.33, "orbital_gap_eV": 7.08, "zero_point_energy_kJ_per_mol": 609.6, "entropy_at_298_K_J_per_mol_K": 443, "strongest_harmonic_infrared_bands_[cm⁻¹,km/mol]": [[854, 140], [866, 165], [1270, 87], [3019, 127], [3088, 88]], "atoms_Å": "Si 0.000 0.000 0.000; C 1.194 -1.390 -0.407; H 2.197 -0.989 -0.575; H 1.261 -2.115 0.406; H 0.897 -1.925 -1.312; C 0.611 0.894 1.533; H 1.609 1.305 1.358; H 0.677 0.223 2.392; H -0.044 1.725 1.804; C -0.036 1.209 -1.435; H -0.372 0.731 -2.357; H -0.698 2.054 -1.234; H 0.964 1.610 -1.617; C -1.710 -1.682 1.479; C -1.744 -0.705 0.305; C -2.713 0.432 0.629; C -2.232 -1.438 -0.943; H -1.384 -1.199 2.403; H -1.042 -2.526 1.288; H -2.710 -2.092 1.660; H -3.719 0.034 0.806; H -2.787 1.150 -0.191; H -2.416 0.978 1.527; H -2.291 -0.775 -1.809; H -3.236 -1.846 -0.775; H -1.581 -2.275 -1.205"}}, {"species": "SiHMe3", "name": "trimethylsilane", "formula": "C3H10Si", "spin": "singlet", "starts_relaxed": {"by the learned potential": 16, "by DFT, until clearly higher": 1}, "in_PBE0-D3(BJ)": {"bonds_to_the_centre": [{"ligand": "H", "count": 1, "distances_Å": {"Si–H": 1.493}, "bond_order": 0.92, "relaxed_force_constant_N_per_m": 271, "ligand's_intrinsic_charge_e": -0.16}, {"ligand": "Me", "count": 3, "distances_Å": {"Si–C": 1.873}, "bond_order": 0.91, "relaxed_force_constant_N_per_m": 285, "ligand's_intrinsic_charge_e": -0.29}], "angles_degrees": {"C–Si–C": [110], "C–Si–H": [109]}, "centre's_charge_e": {"intrinsic": 1.03, "Bader": 2.81}, "dipole_moment_D": 0.59, "highest_filled_level_eV": -8.54, "orbital_gap_eV": 8.36, "zero_point_energy_kJ_per_mol": 311.5, "entropy_at_298_K_J_per_mol_K": 331, "strongest_harmonic_infrared_bands_[cm⁻¹,km/mol]": [[868, 61], [911, 317], [1273, 77], [2176, 158], [3130, 58]], "atoms_Å": "Si 0.000 0.000 0.000; H -1.474 -0.203 0.126; C 0.868 -1.176 1.171; H 0.572 -0.993 2.206; H 1.953 -1.056 1.107; H 0.632 -2.216 0.934; C 0.400 1.775 0.447; H 0.096 2.003 1.471; H -0.112 2.474 -0.218; H 1.474 1.962 0.366; C 0.504 -0.354 -1.769; H -0.006 0.313 -2.466; H 1.581 -0.216 -1.899; H 0.263 -1.381 -2.051"}}, {"species": "Me2C=CH2", "name": "isobutene", "formula": "C4H8", "smiles": "C=C(C)C", "spin": "singlet"}], "run_times": ["search over shapes, conformers and spins, with the learned potential OrbMol-v2, 3 runs (12 to 26 atoms): 18 to 69 s each on 4 vCPUs (AMD EPYC, Intel Xeon).", "PBE0-D3(BJ) relaxations and vibrations, in the DFT code (26 atoms): 130 s on 8 vCPUs (AMD EPYC).", "single points in four functionals, with PBE0's charges and bond orders, in the DFT code, 2 runs (26 atoms): 111 to 139 s each on 8 vCPUs (AMD EPYC).", "PBE0-D3(BJ) relaxations and vibrations, in the DFT code, 2 runs (12 to 14 atoms): 16 to 23 s each on 4 vCPUs (AMD EPYC).", "single points in four functionals, with PBE0's charges and bond orders, in the DFT code, 2 runs (12 to 14 atoms): 48 to 53 s each on 4 vCPUs (AMD EPYC).", "CCSD(T) in a triple-zeta basis, and MP2 in a quadruple-zeta one, in the DFT code, 2 runs (26 atoms): 476 to 569 s each on 32 vCPUs (AMD EPYC).", "CCSD(T) in a triple-zeta basis, and MP2 in a quadruple-zeta one, in the DFT code (14 atoms): 14 s on 16 vCPUs (AMD EPYC).", "CCSD(T) in a triple-zeta basis, and MP2 in a quadruple-zeta one, in the DFT code (12 atoms): 16 s on 8 vCPUs (AMD EPYC).", "search for the saddle point, with the learned potential OrbMol-v2 (26 atoms): 419 s on 4 vCPUs (AMD EPYC).", "PBE0-D3(BJ) saddle search and vibrations, in the DFT code (26 atoms): 110 s on 8 vCPUs (AMD EPYC)."]}